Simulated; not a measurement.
{"formula": "Hf2Mn3Si", "space_group": "C2/m", "property": "magnetic ordering temperature, exchange couplings and magnons", "method": {"name": "r²SCAN linear response, with a classical Monte Carlo", "program": "The DFT code and UppASD 6.0.2"}, "notes": ["The spins are turned slightly, with all the electrons free to relax, and the energy is mapped on E = −Σ J e·e over pairs of unit vectors, so a positive J favours parallel spins.", "The model leaves out anisotropy, which can hold a collinear order against a small gain.", "The Curie–Weiss temperature is much rougher than an ordering temperature, and can have the wrong sign where couplings compete.", "A coupling's neighbours are the number of such pairs that an atom of its first site has, on average.", "An element's sites are numbered as they come in the structure.", "The values leave out spin–orbit coupling.", "The remaining notes are on the crystal's structure and ground state.", "r²SCAN can give a metal moments that are too large, or that the real one lacks, and can choose the wrong order."], "caution": "Some of these results are doubtful; see the notes after them.", "structure": {"cell": {"a": 8.543, "b": 5.103, "c": 5.025, "beta": 124.39}, "sites": [["Hf", "4i", 0.3774, 0, 0.6285], ["Mn", "2a", 0, 0, 0], ["Mn", "4e", 0.25, 0.25, 0], ["Si", "2c", 0, 0, 0.5]], "relaxed_in": "r²SCAN", "starting_structure": "a calculated one from the Alexandria database"}, "values": {"curie_temperature_K": null, "mean_field_temperature_K": null, "curie_weiss_temperature_K": -1260, "model_keeps_the_order": false, "magnon_bandwidth_meV": null, "mean_spins_with_what_they_induce_μB": {"Mn1": 2.1, "Mn2": 1.85}, "chief_couplings": [{"pair": "Mn1–Mn2", "distance_Å": 2.49, "neighbours": 4, "spins": "opposed", "J_meV": -77.6}, {"pair": "Mn1–Mn2", "distance_Å": 4.39, "neighbours": 4, "spins": "opposed", "J_meV": -17.2}, {"pair": "Mn1–Mn2", "distance_Å": 4.39, "neighbours": 4, "spins": "opposed", "J_meV": -8.6}, {"pair": "Mn2–Mn2", "distance_Å": 2.55, "neighbours": 2, "spins": "parallel", "J_meV": -41.5}, {"pair": "Mn2–Mn2", "distance_Å": 4.39, "neighbours": 2, "spins": "parallel", "J_meV": -20.7}, {"pair": "Mn2–Mn2", "distance_Å": 4.98, "neighbours": 2, "spins": "parallel", "J_meV": -29.2}, {"pair": "Mn2–Mn2", "distance_Å": 4.98, "neighbours": 2, "spins": "parallel", "J_meV": -7.9}, {"pair": "Mn2–Mn2", "distance_Å": 5.08, "neighbours": 2, "spins": "parallel", "J_meV": 18.7}, {"pair": "Mn2–Mn2", "distance_Å": 5.08, "neighbours": 2, "spins": "parallel", "J_meV": 6.1}, {"pair": "Mn2–Mn2", "distance_Å": 5.1, "neighbours": 2, "spins": "parallel", "J_meV": 20.2}]}, "ground_state": {"method": "r²SCAN", "program": "dft", "energy_above_hull_meV_per_atom": 60, "magnetic_order": "ferrimagnetic"}, "notes_on_the_results": {"notes": ["In this calculation it is a metal. The moment on Hf (0.35 μB) counts as induced, and not as a spin. Induced moments are by Hirshfeld's partitioning.", "All of one atom's couplings add up to: Mn1 +246, Mn2 +143 meV. In such a sum each counts as positive where it favours this order. The model fades them out between 12 and 24 Å, and each sum is of the faded ones, though the chief couplings are given whole. Couplings that aren't listed change these sums markedly. In the model, parallel spins lie 245 meV per spin above this order, with the structure held.", "Cooled in UppASD, the model ends in a spiral or canted state, 48 meV per spin below this order. That gain is 35.0% of the cooled state's energy. In that state the Mn1–Mn2 pairs at 2.49 Å that are opposed in this order have a mean cosine of −0.09, and the Mn2–Mn2 pairs at 2.55 Å that are parallel in this order have a mean cosine of −0.88.", "In a classical Monte Carlo (UppASD) the cooled state orders at 878 K, against 1240 K in mean field. Since that state isn't the collinear order that was calculated, neither of its temperatures is given as a value. Couplings from small turns may not hold so far from the calculated order, so they suggest only that turning some spins would lower it. In a ferrimagnet the Curie–Weiss temperature describes only the susceptibility far above the transition, and says little about the transition itself.", "The response is on a k-mesh of 1,000 points, with a smearing of 0.1 eV.", "A metal's distant couplings converge slowly. In our test on 142 metals of up to 16 atoms, by the force theorem, a k-mesh 1.5 times as fine, with the couplings faded out by 36 Å, changed the mean-field temperature by a median 1%. It changed those stiffnesses and magnon speeds that we would give as values by a median 3%, and one in ten by over 14%, and it reversed the order's stability against small turns in 9 of the metals.", "The remaining notes are on the crystal's structure and ground state.", "Another structure of this formula, one built by analogy with a form of Hf₂Fe₃Si, in space group P6_3/mmc, lies 10 meV per atom below the crystal."]}, "run_times": {"this_property": ["r²SCAN single point (6 atoms, 189 k-points, spin-polarised, light settings): 13 s on 4 vCPUs (AMD EPYC).", "r²SCAN single point with exchange couplings (6 atoms, 10×10×10 k-mesh, spin-polarised): 20 min on 8 vCPUs (Intel Xeon).", "UppASD, classical Heisenberg Monte Carlo temperature scan with the model's ground state (3 spins and 2,887 couplings per cell, supercells of some thousands of spins): 9.7 min on 4 vCPUs (AMD EPYC).", "Together these used 3.3 vCPU-hours."]}}